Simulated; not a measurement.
{"material": "amorphous BInO₃ on 4H-SiC", "family": "amorphous insulators on GaN and silicon carbide", "design": {"channel": "4H-SiC", "host": "B", "guest": "In", "share": 0.5, "nitrogen": 0}, "what": "one periodic stack of amorphous BInO₃ and 4H-SiC(0001), with two interfaces", "formula": "In23B23C120H24O81Si120", "method": "Quenched from the melt with the learned potential PET-MAD, and partly relaxed in r²SCAN with the channel's inner planes held. The barriers use this stack's line-up, HSE06 edges for the channel, and dielectric-dependent PBE0 edges for the vibrating glass. The channel is two mirrored halves, whose backs are capped with hydrogen and face each other across a gap.", "check_against_measurements": {"summary": "Barriers for holes were compared with 18 photoemission values from three groups, mostly of simple oxides on GaN. A change of insulator within one group's values was 0.63 eV off, against 1.03 eV for predicting no change, but among the metal oxides alone it was hardly better than predicting no change. Barriers for electrons failed the same check (1.6 eV off, no better than no change), and oxynitrides, the interface's own dipole and the other properties are unchecked.", "properties": {"barrier for holes": {"bar": "missed, with an error in a change of 0.63 eV, where 0.5 was allowed and predicting no change gives 1.03", "least_change_taken_as_resolved": "0.65 eV"}}, "failed": {"barrier for electrons": "an error in a change of 1.63 eV, against a bar of 0.50 and 1.60 for predicting no change"}}, "known_limit": "Against 12 measured cases on GaN and SiC, ten of this method's conduction edges were within about 0.8 eV, as often high as low. MgO's was about 3 eV too low, and that of an oxide of Al and Ti 1.5 eV too high. So a change in the barrier for electrons between insulators was no better than predicting none.", "caveats": ["By our own rule, a cell is partly crystallised if its cations' strongest Bragg peak is over half a perfect crystal's. Glassy ones have 0.15 to 0.4 of it, and some lie between.", "The hybrid's gaps of these glasses can miss those of real films by about 2 eV either way. Silica's is 9.9 eV against a measured 8.9 (Afanas'ev and Stesmans, 2000), and MgO's barriers on GaN are 2.3 eV for holes and 0.1 for electrons, against a measured 1.2 and 2.8 (Supardan and colleagues, 2019)."], "quench_ps": 13.8, "partly_crystallised": false, "strongest_bragg_peak_of_the_cations": 0.168, "barriers_ev": {"electrons": -1.033, "holes": 2.782}, "r2scan_gap_at_one_k_point_ev": 0.054, "largest_force_left_ev_angstrom": 0.259, "structure_from_learned_potential": {"lattice_angstrom": [[9.228, 5.328, 0.0], [-9.228, 5.328, 0.0], [0.0, 0.0, 46.239]], "sites_fractional": [["Si", 0.9984, 0.5002, 0.5927], ["Si", 0.1683, 0.8332, 0.5915], ["Si", 0.0019, 0.0038, 0.5919], ["Si", 0.1693, 0.3368, 0.5917], ["Si", 0.3292, 0.6704, 0.5926], ["Si", 0.3339, 0.172, 0.5928], ["Si", 0.5016, 0.504, 0.5939], ["Si", 0.6673, 0.836, 0.5932], ["Si", 0.5023, 0.0024, 0.5927], ["Si", 0.6648, 0.3346, 0.5933], ["Si", 0.8321, 0.6676, 0.5931], ["Si", 0.8329, 0.1716, 0.5918], ["C", 0.1637, 0.6657, 0.5779], ["C", 0.335, 0.0033, 0.5795], ["C", 0.1677, 0.1694, 0.5784], ["C", 0.3357, 0.5055, 0.5796], ["C", 0.5, 0.8348, 0.5795], ["C", 0.5009, 0.3377, 0.5792], ["C", 0.6671, 0.6701, 0.5795], ["C", 0.8329, 0.0026, 0.5793], ["C", 0.6658, 0.1693, 0.5786], ["C", 0.8321, 0.5007, 0.5794], ["C", 0.0006, 0.8346, 0.5795], ["C", 0.0012, 0.3356, 0.5788], ["Si", 0.1659, 0.666, 0.5378], ["Si", 0.3339, 0.0009, 0.5385], ["Si", 0.167, 0.1671, 0.538], ["Si", 0.3341, 0.5012, 0.5386], ["Si", 0.5, 0.8334, 0.5385], ["Si", 0.5003, 0.3343, 0.5385], ["Si", 0.6664, 0.667, 0.5386], ["Si", 0.833, 0.0002, 0.5384], ["Si", 0.6662, 0.1672, 0.5382], ["Si", 0.8329, 0.4999, 0.5385], ["Si", 0.9999, 0.8332, 0.5384], ["Si", 0.0002, 0.3338, 0.5381], ["C", 0.1667, 0.5, 0.5247], ["C", 0.3333, 0.8333, 0.5247], ["C", 0.1667, 1.0, 0.5247], ["C", 0.3333, 0.3333, 0.5247], ["C", 0.5, 0.6667, 0.5247], ["C", 0.5, 0.1667, 0.5247], ["C", 0.6667, 0.5, 0.5247], ["C", 0.8333, 0.8333, 0.5247], ["C", 0.6667, 1.0, 0.5247], ["C", 0.8333, 0.3333, 0.5247], ["C", 0.0, 0.6667, 0.5247], ["C", 0.0, 0.1667, 0.5247], ["Si", 0.1667, 0.5, 0.4838], ["Si", 0.3333, 0.8333, 0.4838], ["Si", 0.1667, 1.0, 0.4838], ["Si", 0.3333, 0.3333, 0.4838], ["Si", 0.5, 0.6667, 0.4838], ["Si", 0.5, 0.1667, 0.4838], ["Si", 0.6667, 0.5, 0.4838], ["Si", 0.8333, 0.8333, 0.4838], ["Si", 0.6667, 1.0, 0.4838], ["Si", 0.8333, 0.3333, 0.4838], ["Si", 0.0, 0.6667, 0.4838], ["Si", 0.0, 0.1667, 0.4838], ["C", 0.1667, 0.6667, 0.4701], ["C", 0.3333, 0.0, 0.4701], ["C", 0.1667, 0.1667, 0.4701], ["C", 0.3333, 0.5, 0.4701], ["C", 0.5, 0.8333, 0.4701], ["C", 0.5, 0.3333, 0.4701], ["C", 0.6667, 0.6667, 0.4701], ["C", 0.8333, 0.0, 0.4701], ["C", 0.6667, 0.1667, 0.4701], ["C", 0.8333, 0.5, 0.4701], ["C", 0.0, 0.8333, 0.4701], ["C", 0.0, 0.3333, 0.4701], ["Si", 0.1667, 0.6667, 0.4293], ["Si", 0.3333, 0.0, 0.4293], ["Si", 0.1667, 0.1667, 0.4293], ["Si", 0.3333, 0.5, 0.4293], ["Si", 0.5, 0.8333, 0.4293], ["Si", 0.5, 0.3333, 0.4293], ["Si", 0.6667, 0.6667, 0.4293], ["Si", 0.8333, 0.0, 0.4293], ["Si", 0.6667, 0.1667, 0.4293], ["Si", 0.8333, 0.5, 0.4293], ["Si", 0.0, 0.8333, 0.4293], ["Si", 0.0, 0.3333, 0.4293], ["C", 1.0, 0.5, 0.4158], ["C", 0.1667, 0.8333, 0.4158], ["C", 0.0, 0.0, 0.4158], ["C", 0.1667, 0.3333, 0.4158], ["C", 0.3333, 0.6667, 0.4158], ["C", 0.3333, 0.1667, 0.4158], ["C", 0.5, 0.5, 0.4158], ["C", 0.6667, 0.8333, 0.4158], ["C", 0.5, 1.0, 0.4158], ["C", 0.6667, 0.3333, 0.4158], ["C", 0.8333, 0.6667, 0.4158], ["C", 0.8333, 0.1667, 0.4158], ["Si", 1.0, 0.5, 0.3749], ["Si", 0.1667, 0.8333, 0.3749], ["Si", 0.0, 0.0, 0.3749], ["Si", 0.1667, 0.3333, 0.3749], ["Si", 0.3333, 0.6667, 0.3749], ["Si", 0.3333, 0.1667, 0.3749], ["Si", 0.5, 0.5, 0.3749], ["Si", 0.6667, 0.8333, 0.3749], ["Si", 0.5, 1.0, 0.3749], ["Si", 0.6667, 0.3333, 0.3749], ["Si", 0.8333, 0.6667, 0.3749], ["Si", 0.8333, 0.1667, 0.3749], ["C", 0.1667, 0.6667, 0.3612], ["C", 0.3333, 0.0, 0.3612], ["C", 0.1667, 0.1667, 0.3612], ["C", 0.3333, 0.5, 0.3612], ["C", 0.5, 0.8333, 0.3612], ["C", 0.5, 0.3333, 0.3612], ["C", 0.6667, 0.6667, 0.3612], ["C", 0.8333, 0.0, 0.3612], ["C", 0.6667, 0.1667, 0.3612], ["C", 0.8333, 0.5, 0.3612], ["C", 0.0, 0.8333, 0.3612], ["C", 0.0, 0.3333, 0.3612], ["H", 0.1667, 0.6667, 0.3381], ["H", 0.3333, 0.0, 0.3381], ["H", 0.1667, 0.1667, 0.3381], ["H", 0.3333, 0.5, 0.3381], ["H", 0.5, 0.8333, 0.3381], ["H", 0.5, 0.3333, 0.3381], ["H", 0.6667, 0.6667, 0.3381], ["H", 0.8333, 0.0, 0.3381], ["H", 0.6667, 0.1667, 0.3381], ["H", 0.8333, 0.5, 0.3381], ["H", 0.0, 0.8333, 0.3381], ["H", 0.0, 0.3333, 0.3381], ["Si", 0.998, 0.5042, 0.9997], ["Si", 0.1725, 0.8398, 1.0], ["Si", 0.9986, 0.0015, 0.9986], ["Si", 0.1669, 0.335, 0.9974], ["Si", 0.3298, 0.6667, 0.9991], ["Si", 0.332, 0.1704, 0.9995], ["Si", 0.5011, 0.5008, 0.9989], ["Si", 0.667, 0.8364, 0.9991], ["Si", 0.4937, 0.9997, 0.9997], ["Si", 0.6624, 0.3327, 0.9999], ["Si", 0.8372, 0.6677, 1.0], ["Si", 0.8323, 0.1678, 0.9981], ["C", 0.1651, 0.6689, 0.0137], ["C", 0.3332, 0.0044, 0.0149], ["C", 0.1648, 0.169, 0.0133], ["C", 0.3333, 0.5011, 0.0131], ["C", 0.4987, 0.8343, 0.0131], ["C", 0.4997, 0.3354, 0.0141], ["C", 0.6696, 0.6696, 0.0127], ["C", 0.8321, 0.0016, 0.0136], ["C", 0.6641, 0.1663, 0.0127], ["C", 0.8304, 0.4988, 0.0143], ["C", 0.0021, 0.8353, 0.0131], ["C", 0.0002, 0.3369, 0.0123], ["Si", 0.1664, 0.6669, 0.0541], ["Si", 0.3333, 0.0009, 0.0546], ["Si", 0.1662, 0.1674, 0.0536], ["Si", 0.333, 0.4996, 0.0536], ["Si", 0.4999, 0.8335, 0.0538], ["Si", 0.4997, 0.3336, 0.0542], ["Si", 0.6672, 0.6673, 0.0537], ["Si", 0.8332, 0.0004, 0.0538], ["Si", 0.6662, 0.1664, 0.0537], ["Si", 0.8326, 0.4995, 0.0544], ["Si", 0.0006, 0.834, 0.0538], ["Si", 0.0005, 0.3339, 0.0534], ["C", 0.1667, 0.5, 0.0679], ["C", 0.3333, 0.8333, 0.0679], ["C", 0.1667, 1.0, 0.0679], ["C", 0.3333, 0.3333, 0.0679], ["C", 0.5, 0.6667, 0.0679], ["C", 0.5, 0.1667, 0.0679], ["C", 0.6667, 0.5, 0.0679], ["C", 0.8333, 0.8333, 0.0679], ["C", 0.6667, 1.0, 0.0679], ["C", 0.8333, 0.3333, 0.0679], ["C", 0.0, 0.6667, 0.0679], ["C", 0.0, 0.1667, 0.0679], ["Si", 0.1667, 0.5, 0.1089], ["Si", 0.3333, 0.8333, 0.1089], ["Si", 0.1667, 1.0, 0.1089], ["Si", 0.3333, 0.3333, 0.1089], ["Si", 0.5, 0.6667, 0.1089], ["Si", 0.5, 0.1667, 0.1089], ["Si", 0.6667, 0.5, 0.1089], ["Si", 0.8333, 0.8333, 0.1089], ["Si", 0.6667, 1.0, 0.1089], ["Si", 0.8333, 0.3333, 0.1089], ["Si", 0.0, 0.6667, 0.1089], ["Si", 0.0, 0.1667, 0.1089], ["C", 0.1667, 0.6667, 0.1225], ["C", 0.3333, 0.0, 0.1225], ["C", 0.1667, 0.1667, 0.1225], ["C", 0.3333, 0.5, 0.1225], ["C", 0.5, 0.8333, 0.1225], ["C", 0.5, 0.3333, 0.1225], ["C", 0.6667, 0.6667, 0.1225], ["C", 0.8333, 0.0, 0.1225], ["C", 0.6667, 0.1667, 0.1225], ["C", 0.8333, 0.5, 0.1225], ["C", 0.0, 0.8333, 0.1225], ["C", 0.0, 0.3333, 0.1225], ["Si", 0.1667, 0.6667, 0.1634], ["Si", 0.3333, 0.0, 0.1634], ["Si", 0.1667, 0.1667, 0.1634], ["Si", 0.3333, 0.5, 0.1634], ["Si", 0.5, 0.8333, 0.1634], ["Si", 0.5, 0.3333, 0.1634], ["Si", 0.6667, 0.6667, 0.1634], ["Si", 0.8333, 0.0, 0.1634], ["Si", 0.6667, 0.1667, 0.1634], ["Si", 0.8333, 0.5, 0.1634], ["Si", 0.0, 0.8333, 0.1634], ["Si", 0.0, 0.3333, 0.1634], ["C", 1.0, 0.5, 0.1769], ["C", 0.1667, 0.8333, 0.1769], ["C", 0.0, 0.0, 0.1769], ["C", 0.1667, 0.3333, 0.1769], ["C", 0.3333, 0.6667, 0.1769], ["C", 0.3333, 0.1667, 0.1769], ["C", 0.5, 0.5, 0.1769], ["C", 0.6667, 0.8333, 0.1769], ["C", 0.5, 1.0, 0.1769], ["C", 0.6667, 0.3333, 0.1769], ["C", 0.8333, 0.6667, 0.1769], ["C", 0.8333, 0.1667, 0.1769], ["Si", 1.0, 0.5, 0.2178], ["Si", 0.1667, 0.8333, 0.2178], ["Si", 0.0, 0.0, 0.2178], ["Si", 0.1667, 0.3333, 0.2178], ["Si", 0.3333, 0.6667, 0.2178], ["Si", 0.3333, 0.1667, 0.2178], ["Si", 0.5, 0.5, 0.2178], ["Si", 0.6667, 0.8333, 0.2178], ["Si", 0.5, 1.0, 0.2178], ["Si", 0.6667, 0.3333, 0.2178], ["Si", 0.8333, 0.6667, 0.2178], ["Si", 0.8333, 0.1667, 0.2178], ["C", 0.1667, 0.6667, 0.2315], ["C", 0.3333, 0.0, 0.2315], ["C", 0.1667, 0.1667, 0.2315], ["C", 0.3333, 0.5, 0.2315], ["C", 0.5, 0.8333, 0.2315], ["C", 0.5, 0.3333, 0.2315], ["C", 0.6667, 0.6667, 0.2315], ["C", 0.8333, 0.0, 0.2315], ["C", 0.6667, 0.1667, 0.2315], ["C", 0.8333, 0.5, 0.2315], ["C", 0.0, 0.8333, 0.2315], ["C", 0.0, 0.3333, 0.2315], ["H", 0.1667, 0.6667, 0.2546], ["H", 0.3333, 0.0, 0.2546], ["H", 0.1667, 0.1667, 0.2546], ["H", 0.3333, 0.5, 0.2546], ["H", 0.5, 0.8333, 0.2546], ["H", 0.5, 0.3333, 0.2546], ["H", 0.6667, 0.6667, 0.2546], ["H", 0.8333, 0.0, 0.2546], ["H", 0.6667, 0.1667, 0.2546], ["H", 0.8333, 0.5, 0.2546], ["H", 0.0, 0.8333, 0.2546], ["H", 0.0, 0.3333, 0.2546], ["O", 0.1815, 0.8205, 0.6265], ["O", 0.6156, 0.1186, 0.6845], ["O", 0.7973, 0.3248, 0.8733], ["O", 0.3316, 0.9887, 0.9234], ["O", 0.7479, 0.1837, 0.7627], ["In", 0.342, 0.1983, 0.9217], ["In", 0.9211, 0.603, 0.8058], ["B", 0.1214, 0.0938, 0.8829], ["O", 0.1619, 0.3312, 0.6834], ["O", 0.9228, 0.0871, 0.6666], ["O", 0.4441, 0.7077, 0.8199], ["O", 0.7484, 0.938, 0.9166], ["B", 0.2227, 0.8433, 0.6893], ["In", 0.6079, 0.8337, 0.8798], ["O", 0.2575, 0.1388, 0.822], ["In", 0.3525, 0.5239, 0.9413], ["O", 0.4462, 0.5859, 0.6815], ["B", 0.3911, 0.4158, 0.764], ["O", 0.2492, 0.4712, 0.8324], ["O", 0.4, 0.2425, 0.6843], ["O", 0.4661, 0.9163, 0.8738], ["O", 0.9812, 0.1392, 0.808], ["O", 0.6329, 0.9297, 0.7382], ["In", 0.6639, 0.4163, 0.875], ["O", 0.8123, 0.7731, 0.7335], ["O", 0.914, 0.4089, 0.6829], ["O", 0.6257, 0.3029, 0.7731], ["O", 0.3355, 0.1697, 0.9653], ["O", 0.5707, 0.3095, 0.9154], ["O", 0.5034, 0.4983, 0.9643], ["In", 0.9142, 0.9361, 0.8288], ["B", 0.5694, 0.8529, 0.8182], ["In", 0.9367, 0.9657, 0.7096], ["B", 0.5395, 0.8785, 0.764], ["O", 0.7459, 0.5137, 0.8343], ["B", 0.241, 0.7505, 0.6413], ["O", 0.4729, 0.454, 0.7399], ["O", 0.8515, 0.652, 0.9648], ["B", 0.3126, 0.1087, 0.6989], ["O", 0.4532, 0.7923, 0.7034], ["O", 0.9555, 0.2722, 0.9052], ["In", 0.0111, 0.3217, 0.6546], ["O", 0.9799, 0.5189, 0.9644], ["B", 0.6724, 0.3714, 0.9365], ["In", 0.2058, 0.9214, 0.804], ["O", 0.9285, 0.8704, 0.6698], ["In", 0.6911, 0.0167, 0.6567], ["O", 0.4048, 0.8485, 0.7626], ["B", 0.4594, 0.5271, 0.8847], ["O", 0.3152, 0.6626, 0.9647], ["O", 0.1241, 0.1296, 0.9115], ["In", 0.8492, 0.0647, 0.7726], ["B", 0.8283, 0.7648, 0.7634], ["O", 0.1769, 0.344, 0.6267], ["In", 0.5739, 0.3742, 0.8099], ["O", 0.0104, 0.4587, 0.7313], ["B", 0.8743, 0.2988, 0.8902], ["In", 0.6081, 0.1627, 0.7293], ["O", 0.418, 0.6164, 0.8683], ["In", 0.6651, 0.6905, 0.6602], ["O", 0.1833, 0.0821, 0.716], ["O", 0.0103, 0.8087, 0.8263], ["O", 0.5057, 0.5119, 0.6294], ["O", 0.4652, 0.9903, 0.9648], ["B", 0.4525, 0.9612, 0.8472], ["O", 0.7875, 0.6252, 0.7719], ["O", 0.3112, 0.6861, 0.6278], ["In", 0.4819, 0.1513, 0.654], ["B", 0.7552, 0.3018, 0.7777], ["O", 0.009, 0.01, 0.6265], ["B", 0.8999, 0.4218, 0.7127], ["O", 0.3892, 0.1026, 0.727], ["O", 0.5992, 0.5672, 0.8803], ["O", 0.0011, 0.0351, 0.8673], ["O", 0.6606, 0.3304, 0.6291], ["O", 0.8294, 0.1838, 0.6269], ["B", 0.3694, 0.5964, 0.8387], ["O", 0.2059, 0.025, 0.7664], ["O", 0.9906, 0.9945, 0.9644], ["In", 0.953, 0.1214, 0.936], ["O", 0.2643, 0.1288, 0.8746], ["B", 0.9547, 0.9883, 0.6537], ["O", 0.2858, 0.572, 0.7214], ["O", 0.6655, 0.8369, 0.9642], ["O", 0.624, 0.8848, 0.7871], ["O", 0.4332, 0.4261, 0.7924], ["O", 0.9918, 0.4925, 0.6282], ["In", 0.3416, 0.3727, 0.6595], ["B", 0.6454, 0.8358, 0.9351], ["In", 0.8257, 0.5016, 0.6548], ["O", 0.4848, 0.2609, 0.848], ["O", 0.7623, 0.3888, 0.7216], ["O", 0.8075, 0.4842, 0.9277], ["O", 0.1224, 0.7137, 0.7843], ["B", 0.8867, 0.5571, 0.9523], ["O", 0.9529, 0.1347, 0.7329], ["B", 0.3329, 0.9507, 0.9515], ["O", 0.1695, 0.3373, 0.9622], ["In", 0.2244, 0.8004, 0.8946], ["O", 0.6963, 0.8789, 0.6918], ["O", 0.6916, 0.8712, 0.8374], ["In", 0.129, 0.3443, 0.7263], ["In", 0.2021, 0.6872, 0.7459], ["O", 0.6713, 0.8421, 0.6292], ["O", 0.6544, 0.3298, 0.9647], ["O", 0.1619, 0.8037, 0.7153], ["B", 0.2541, 0.0621, 0.7405], ["O", 0.201, 0.8578, 0.9651], ["O", 0.5126, 0.0042, 0.6282], ["In", 0.6858, 0.5337, 0.7299], ["O", 0.3395, 0.1861, 0.6277], ["O", 0.5237, 0.7324, 0.9211], ["B", 0.594, 0.8653, 0.7113], ["O", 0.2873, 0.9881, 0.6799], ["In", 0.1991, 0.2925, 0.8093], ["B", 0.3904, 0.6409, 0.7012], ["O", 0.3417, 0.9951, 0.8423], ["O", 0.7084, 0.5534, 0.6839], ["O", 0.2269, 0.7436, 0.6704], ["O", 0.3635, 0.423, 0.9033], ["O", 0.5282, 0.9623, 0.8237], ["O", 0.8195, 0.6593, 0.6282], ["O", 0.877, 0.8817, 0.7804], ["B", 0.3373, 0.1393, 0.8473], ["O", 0.8699, 0.3943, 0.7928], ["O", 0.2393, 0.3507, 0.7631], ["O", 0.8308, 0.1687, 0.9638]]}, "structure_after_r2scan": {"lattice_angstrom": [[9.228, 5.328, 0.0], [-9.228, 5.328, 0.0], [0.0, 0.0, 46.239]], "sites_fractional": [["Si", 0.9995, 0.4977, 0.5926], ["Si", 0.1686, 0.8305, 0.592], ["Si", 0.0021, 0.0017, 0.5919], ["Si", 0.1693, 0.3342, 0.5915], ["Si", 0.3298, 0.6676, 0.5923], ["Si", 0.334, 0.1681, 0.5931], ["Si", 0.5005, 0.4996, 0.5931], ["Si", 0.6668, 0.832, 0.5928], ["Si", 0.5029, 0.9992, 0.5928], ["Si", 0.665, 0.3316, 0.5935], ["Si", 0.8322, 0.6656, 0.5933], ["Si", 0.8334, 0.1685, 0.5919], ["C", 0.164, 0.6637, 0.578], ["C", 0.335, 0.0005, 0.5799], ["C", 0.1683, 0.167, 0.5786], ["C", 0.3353, 0.5027, 0.5794], ["C", 0.5003, 0.8322, 0.5795], ["C", 0.5006, 0.3337, 0.5793], ["C", 0.6669, 0.6666, 0.5795], ["C", 0.8328, 0.9997, 0.5794], ["C", 0.6662, 0.1668, 0.5789], ["C", 0.8325, 0.4988, 0.5799], ["C", 0.0008, 0.8326, 0.5799], ["C", 0.0012, 0.333, 0.5788], ["Si", 0.1658, 0.6656, 0.5378], ["Si", 0.3339, 0.0004, 0.5386], ["Si", 0.1672, 0.1667, 0.5381], ["Si", 0.3339, 0.5008, 0.5384], ["Si", 0.5, 0.833, 0.5384], ["Si", 0.5002, 0.3334, 0.5385], ["Si", 0.6665, 0.6665, 0.5384], ["Si", 0.8329, 0.9998, 0.5383], ["Si", 0.6662, 0.1668, 0.5382], ["Si", 0.833, 0.4996, 0.5386], ["Si", 0.0001, 0.8328, 0.5385], ["Si", 0.0002, 0.3333, 0.5381], ["C", 0.1667, 0.5, 0.5247], ["C", 0.3333, 0.8333, 0.5247], ["C", 0.1667, 1.0, 0.5247], ["C", 0.3333, 0.3333, 0.5247], ["C", 0.5, 0.6667, 0.5247], ["C", 0.5, 0.1667, 0.5247], ["C", 0.6667, 0.5, 0.5247], ["C", 0.8333, 0.8333, 0.5247], ["C", 0.6667, 1.0, 0.5247], ["C", 0.8333, 0.3333, 0.5247], ["C", 0.0, 0.6667, 0.5247], ["C", 0.0, 0.1667, 0.5247], ["Si", 0.1667, 0.5, 0.4838], ["Si", 0.3333, 0.8333, 0.4838], ["Si", 0.1667, 1.0, 0.4838], ["Si", 0.3333, 0.3333, 0.4838], ["Si", 0.5, 0.6667, 0.4838], ["Si", 0.5, 0.1667, 0.4838], ["Si", 0.6667, 0.5, 0.4838], ["Si", 0.8333, 0.8333, 0.4838], ["Si", 0.6667, 1.0, 0.4838], ["Si", 0.8333, 0.3333, 0.4838], ["Si", 0.0, 0.6667, 0.4838], ["Si", 0.0, 0.1667, 0.4838], ["C", 0.1667, 0.6667, 0.4701], ["C", 0.3333, 0.0, 0.4701], ["C", 0.1667, 0.1667, 0.4701], ["C", 0.3333, 0.5, 0.4701], ["C", 0.5, 0.8333, 0.4701], ["C", 0.5, 0.3333, 0.4701], ["C", 0.6667, 0.6667, 0.4701], ["C", 0.8333, 0.0, 0.4701], ["C", 0.6667, 0.1667, 0.4701], ["C", 0.8333, 0.5, 0.4701], ["C", 0.0, 0.8333, 0.4701], ["C", 0.0, 0.3333, 0.4701], ["Si", 0.1667, 0.6667, 0.4293], ["Si", 0.3333, 0.0, 0.4293], ["Si", 0.1667, 0.1667, 0.4293], ["Si", 0.3333, 0.5, 0.4293], ["Si", 0.5, 0.8333, 0.4293], ["Si", 0.5, 0.3333, 0.4293], ["Si", 0.6667, 0.6667, 0.4293], ["Si", 0.8333, 0.0, 0.4293], ["Si", 0.6667, 0.1667, 0.4293], ["Si", 0.8333, 0.5, 0.4293], ["Si", 0.0, 0.8333, 0.4293], ["Si", 0.0, 0.3333, 0.4293], ["C", 1.0, 0.5, 0.4158], ["C", 0.1667, 0.8333, 0.4158], ["C", 0.0, 0.0, 0.4158], ["C", 0.1667, 0.3333, 0.4158], ["C", 0.3333, 0.6667, 0.4158], ["C", 0.3333, 0.1667, 0.4158], ["C", 0.5, 0.5, 0.4158], ["C", 0.6667, 0.8333, 0.4158], ["C", 0.5, 1.0, 0.4158], ["C", 0.6667, 0.3333, 0.4158], ["C", 0.8333, 0.6667, 0.4158], ["C", 0.8333, 0.1667, 0.4158], ["Si", 1.0, 0.5, 0.3749], ["Si", 0.1667, 0.8333, 0.3749], ["Si", 0.0, 0.0, 0.3749], ["Si", 0.1667, 0.3333, 0.3749], ["Si", 0.3333, 0.6667, 0.3749], ["Si", 0.3333, 0.1667, 0.3749], ["Si", 0.5, 0.5, 0.3749], ["Si", 0.6667, 0.8333, 0.3749], ["Si", 0.5, 1.0, 0.3749], ["Si", 0.6667, 0.3333, 0.3749], ["Si", 0.8333, 0.6667, 0.3749], ["Si", 0.8333, 0.1667, 0.3749], ["C", 0.1667, 0.6667, 0.3612], ["C", 0.3333, 0.0, 0.3612], ["C", 0.1667, 0.1667, 0.3612], ["C", 0.3333, 0.5, 0.3612], ["C", 0.5, 0.8333, 0.3612], ["C", 0.5, 0.3333, 0.3612], ["C", 0.6667, 0.6667, 0.3612], ["C", 0.8333, 0.0, 0.3612], ["C", 0.6667, 0.1667, 0.3612], ["C", 0.8333, 0.5, 0.3612], ["C", 0.0, 0.8333, 0.3612], ["C", 0.0, 0.3333, 0.3612], ["H", 0.1667, 0.6667, 0.3381], ["H", 0.3333, 0.0, 0.3381], ["H", 0.1667, 0.1667, 0.3381], ["H", 0.3333, 0.5, 0.3381], ["H", 0.5, 0.8333, 0.3381], ["H", 0.5, 0.3333, 0.3381], ["H", 0.6667, 0.6667, 0.3381], ["H", 0.8333, 0.0, 0.3381], ["H", 0.6667, 0.1667, 0.3381], ["H", 0.8333, 0.5, 0.3381], ["H", 0.0, 0.8333, 0.3381], ["H", 0.0, 0.3333, 0.3381], ["Si", 0.9985, 0.5033, 1.0], ["Si", 0.1706, 0.8384, 0.0003], ["Si", 0.9983, 0.9989, 0.9992], ["Si", 0.1683, 0.3337, 0.9975], ["Si", 0.3299, 0.6678, 0.9996], ["Si", 0.3321, 0.1634, 0.0016], ["Si", 0.4993, 0.4963, 0.9989], ["Si", 0.6663, 0.8346, 0.9997], ["Si", 0.4954, 0.9994, 0.0001], ["Si", 0.6641, 0.3312, 0.0004], ["Si", 0.8367, 0.6664, 0.0003], ["Si", 0.8326, 0.1666, 0.9983], ["C", 0.1643, 0.6678, 0.0137], ["C", 0.3328, 0.0002, 0.0159], ["C", 0.1657, 0.167, 0.013], ["C", 0.3332, 0.5001, 0.0127], ["C", 0.4988, 0.8333, 0.0131], ["C", 0.4988, 0.3318, 0.0138], ["C", 0.6672, 0.6659, 0.0121], ["C", 0.8316, 0.9997, 0.0136], ["C", 0.6652, 0.1653, 0.0129], ["C", 0.8303, 0.4973, 0.0143], ["C", 0.0004, 0.8331, 0.0134], ["C", 0.001, 0.3352, 0.0119], ["Si", 0.1664, 0.6671, 0.0543], ["Si", 0.3335, 0.0001, 0.0553], ["Si", 0.1666, 0.1673, 0.0539], ["Si", 0.3333, 0.4999, 0.0537], ["Si", 0.5001, 0.8337, 0.054], ["Si", 0.5, 0.3333, 0.0544], ["Si", 0.667, 0.6667, 0.0537], ["Si", 0.8333, 0.0003, 0.054], ["Si", 0.6667, 0.1664, 0.0539], ["Si", 0.8329, 0.4995, 0.0546], ["Si", 0.0004, 0.8337, 0.0542], ["Si", 0.0008, 0.3341, 0.0534], ["C", 0.1667, 0.5, 0.0679], ["C", 0.3333, 0.8333, 0.0679], ["C", 0.1667, 1.0, 0.0679], ["C", 0.3333, 0.3333, 0.0679], ["C", 0.5, 0.6667, 0.0679], ["C", 0.5, 0.1667, 0.0679], ["C", 0.6667, 0.5, 0.0679], ["C", 0.8333, 0.8333, 0.0679], ["C", 0.6667, 1.0, 0.0679], ["C", 0.8333, 0.3333, 0.0679], ["C", 0.0, 0.6667, 0.0679], ["C", 0.0, 0.1667, 0.0679], ["Si", 0.1667, 0.5, 0.1089], ["Si", 0.3333, 0.8333, 0.1089], ["Si", 0.1667, 1.0, 0.1089], ["Si", 0.3333, 0.3333, 0.1089], ["Si", 0.5, 0.6667, 0.1089], ["Si", 0.5, 0.1667, 0.1089], ["Si", 0.6667, 0.5, 0.1089], ["Si", 0.8333, 0.8333, 0.1089], ["Si", 0.6667, 1.0, 0.1089], ["Si", 0.8333, 0.3333, 0.1089], ["Si", 0.0, 0.6667, 0.1089], ["Si", 0.0, 0.1667, 0.1089], ["C", 0.1667, 0.6667, 0.1225], ["C", 0.3333, 0.0, 0.1225], ["C", 0.1667, 0.1667, 0.1225], ["C", 0.3333, 0.5, 0.1225], ["C", 0.5, 0.8333, 0.1225], ["C", 0.5, 0.3333, 0.1225], ["C", 0.6667, 0.6667, 0.1225], ["C", 0.8333, 0.0, 0.1225], ["C", 0.6667, 0.1667, 0.1225], ["C", 0.8333, 0.5, 0.1225], ["C", 0.0, 0.8333, 0.1225], ["C", 0.0, 0.3333, 0.1225], ["Si", 0.1667, 0.6667, 0.1634], ["Si", 0.3333, 0.0, 0.1634], ["Si", 0.1667, 0.1667, 0.1634], ["Si", 0.3333, 0.5, 0.1634], ["Si", 0.5, 0.8333, 0.1634], ["Si", 0.5, 0.3333, 0.1634], ["Si", 0.6667, 0.6667, 0.1634], ["Si", 0.8333, 0.0, 0.1634], ["Si", 0.6667, 0.1667, 0.1634], ["Si", 0.8333, 0.5, 0.1634], ["Si", 0.0, 0.8333, 0.1634], ["Si", 0.0, 0.3333, 0.1634], ["C", 1.0, 0.5, 0.1769], ["C", 0.1667, 0.8333, 0.1769], ["C", 0.0, 0.0, 0.1769], ["C", 0.1667, 0.3333, 0.1769], ["C", 0.3333, 0.6667, 0.1769], ["C", 0.3333, 0.1667, 0.1769], ["C", 0.5, 0.5, 0.1769], ["C", 0.6667, 0.8333, 0.1769], ["C", 0.5, 1.0, 0.1769], ["C", 0.6667, 0.3333, 0.1769], ["C", 0.8333, 0.6667, 0.1769], ["C", 0.8333, 0.1667, 0.1769], ["Si", 1.0, 0.5, 0.2178], ["Si", 0.1667, 0.8333, 0.2178], ["Si", 0.0, 0.0, 0.2178], ["Si", 0.1667, 0.3333, 0.2178], ["Si", 0.3333, 0.6667, 0.2178], ["Si", 0.3333, 0.1667, 0.2178], ["Si", 0.5, 0.5, 0.2178], ["Si", 0.6667, 0.8333, 0.2178], ["Si", 0.5, 1.0, 0.2178], ["Si", 0.6667, 0.3333, 0.2178], ["Si", 0.8333, 0.6667, 0.2178], ["Si", 0.8333, 0.1667, 0.2178], ["C", 0.1667, 0.6667, 0.2315], ["C", 0.3333, 0.0, 0.2315], ["C", 0.1667, 0.1667, 0.2315], ["C", 0.3333, 0.5, 0.2315], ["C", 0.5, 0.8333, 0.2315], ["C", 0.5, 0.3333, 0.2315], ["C", 0.6667, 0.6667, 0.2315], ["C", 0.8333, 0.0, 0.2315], ["C", 0.6667, 0.1667, 0.2315], ["C", 0.8333, 0.5, 0.2315], ["C", 0.0, 0.8333, 0.2315], ["C", 0.0, 0.3333, 0.2315], ["H", 0.1667, 0.6667, 0.2546], ["H", 0.3333, 0.0, 0.2546], ["H", 0.1667, 0.1667, 0.2546], ["H", 0.3333, 0.5, 0.2546], ["H", 0.5, 0.8333, 0.2546], ["H", 0.5, 0.3333, 0.2546], ["H", 0.6667, 0.6667, 0.2546], ["H", 0.8333, 0.0, 0.2546], ["H", 0.6667, 0.1667, 0.2546], ["H", 0.8333, 0.5, 0.2546], ["H", 0.0, 0.8333, 0.2546], ["H", 0.0, 0.3333, 0.2546], ["O", 0.1821, 0.8148, 0.6271], ["O", 0.6235, 0.1029, 0.6851], ["O", 0.7921, 0.3103, 0.8747], ["O", 0.3348, 0.017, 0.9248], ["O", 0.7589, 0.1628, 0.7642], ["In", 0.3472, 0.2325, 0.9261], ["In", 0.9359, 0.5834, 0.8066], ["B", 0.1262, 0.0799, 0.885], ["O", 0.1597, 0.3062, 0.6828], ["O", 0.9182, 0.0725, 0.668], ["O", 0.4662, 0.6787, 0.8184], ["O", 0.7634, 0.9272, 0.9175], ["B", 0.2285, 0.8306, 0.6903], ["In", 0.6524, 0.8138, 0.8795], ["O", 0.2595, 0.1235, 0.8248], ["In", 0.3579, 0.5349, 0.9423], ["O", 0.4444, 0.5593, 0.6809], ["B", 0.4014, 0.4034, 0.7633], ["O", 0.2686, 0.4472, 0.8342], ["O", 0.4058, 0.2298, 0.686], ["O", 0.523, 0.9198, 0.8738], ["O", 0.9924, 0.1216, 0.8088], ["O", 0.6426, 0.9048, 0.7371], ["In", 0.6749, 0.4196, 0.8768], ["O", 0.8309, 0.7549, 0.7351], ["O", 0.9201, 0.4028, 0.6835], ["O", 0.626, 0.2682, 0.7767], ["O", 0.3345, 0.1358, 0.9663], ["O", 0.5699, 0.3117, 0.9161], ["O", 0.4909, 0.4774, 0.9638], ["In", 0.9451, 0.9216, 0.8286], ["B", 0.5925, 0.8227, 0.8167], ["In", 0.9483, 0.9465, 0.7104], ["B", 0.5525, 0.8499, 0.7631], ["O", 0.7603, 0.5115, 0.8363], ["B", 0.2407, 0.7424, 0.6412], ["O", 0.4869, 0.4508, 0.74], ["O", 0.8505, 0.65, 0.9649], ["B", 0.3248, 0.0966, 0.7011], ["O", 0.4606, 0.7703, 0.7027], ["O", 0.9647, 0.2687, 0.9045], ["In", 0.0112, 0.311, 0.6545], ["O", 0.9807, 0.5184, 0.9645], ["B", 0.6743, 0.3713, 0.9371], ["In", 0.2317, 0.8927, 0.8051], ["O", 0.982, 0.8896, 0.6708], ["In", 0.696, 0.0038, 0.656], ["O", 0.4168, 0.8174, 0.7636], ["B", 0.4677, 0.529, 0.886], ["O", 0.3136, 0.6659, 0.965], ["O", 0.1305, 0.1314, 0.9122], ["In", 0.8585, 0.0401, 0.7735], ["B", 0.8459, 0.7446, 0.7649], ["O", 0.1773, 0.3399, 0.6267], ["In", 0.597, 0.3783, 0.8095], ["O", 0.0133, 0.4359, 0.7322], ["B", 0.8771, 0.2896, 0.8904], ["In", 0.6243, 0.1447, 0.7296], ["O", 0.4296, 0.6133, 0.8681], ["In", 0.6526, 0.6662, 0.6579], ["O", 0.2002, 0.0689, 0.7201], ["O", 0.0357, 0.7891, 0.8274], ["O", 0.5017, 0.4996, 0.6287], ["O", 0.4633, 0.9965, 0.9655], ["B", 0.4813, 0.9296, 0.8459], ["O", 0.7961, 0.6032, 0.7737], ["O", 0.3123, 0.6804, 0.6278], ["In", 0.4888, 0.1437, 0.6545], ["B", 0.7576, 0.2734, 0.7807], ["O", 0.0103, 0.0125, 0.6266], ["B", 0.9054, 0.4075, 0.7133], ["O", 0.4086, 0.0915, 0.7286], ["O", 0.6122, 0.5744, 0.8839], ["O", 0.006, 0.9994, 0.87], ["O", 0.6621, 0.3267, 0.6297], ["O", 0.8309, 0.1777, 0.6273], ["B", 0.3862, 0.577, 0.8385], ["O", 0.2388, 0.0135, 0.7701], ["O", 0.9933, 0.9929, 0.9649], ["In", 0.9574, 0.1213, 0.9373], ["O", 0.2743, 0.1254, 0.8763], ["B", 0.9713, 0.9899, 0.6547], ["O", 0.2872, 0.5501, 0.7202], ["O", 0.6612, 0.8325, 0.9646], ["O", 0.6418, 0.8535, 0.7854], ["O", 0.4385, 0.4015, 0.7917], ["O", 0.9961, 0.4887, 0.6285], ["In", 0.3365, 0.3475, 0.6578], ["B", 0.6514, 0.8317, 0.9356], ["In", 0.8352, 0.4988, 0.6539], ["O", 0.4869, 0.2704, 0.8489], ["O", 0.768, 0.3738, 0.7232], ["O", 0.8086, 0.4828, 0.9277], ["O", 0.1346, 0.686, 0.7846], ["B", 0.8879, 0.5569, 0.9527], ["O", 0.962, 0.1122, 0.7343], ["B", 0.3317, 0.99, 0.9558], ["O", 0.1765, 0.3321, 0.9616], ["In", 0.3299, 0.8951, 0.8923], ["O", 0.7035, 0.8473, 0.6911], ["O", 0.7149, 0.8416, 0.8358], ["In", 0.1321, 0.3227, 0.7254], ["In", 0.2119, 0.6667, 0.7451], ["O", 0.6687, 0.8308, 0.6291], ["O", 0.6555, 0.3285, 0.9649], ["O", 0.1705, 0.7897, 0.7167], ["B", 0.2766, 0.0492, 0.7433], ["O", 0.1998, 0.8667, 0.9656], ["O", 0.5146, 0.9976, 0.6286], ["In", 0.6956, 0.5231, 0.7283], ["O", 0.3409, 0.1783, 0.6286], ["O", 0.5304, 0.7315, 0.9207], ["B", 0.6026, 0.8394, 0.7101], ["O", 0.299, 0.9769, 0.682], ["In", 0.2076, 0.2778, 0.807], ["B", 0.393, 0.6185, 0.7002], ["O", 0.3499, 0.9272, 0.8445], ["O", 0.7213, 0.5512, 0.6835], ["O", 0.2261, 0.7315, 0.6706], ["O", 0.3688, 0.4262, 0.9043], ["O", 0.555, 0.9353, 0.8222], ["O", 0.8199, 0.6572, 0.6288], ["O", 0.9028, 0.8645, 0.7815], ["B", 0.3404, 0.1713, 0.8494], ["O", 0.8686, 0.3671, 0.7969], ["O", 0.2494, 0.3408, 0.7621], ["O", 0.8298, 0.1655, 0.9637]]}, "definitions": "The barrier for holes is the channel's valence edge less the insulator's, and that for electrons is the insulator's conduction edge less the channel's. By our own rule, the glass's valence edge passes over one filled level for every 20 anions, which in oxides usually puts it 0.2 to 0.7 eV under the highest, and with nitrogen can put it further. Its conduction edge passes over up to as many empty levels that are spread over fewer than ten atoms.", "run_times": ["r²SCAN and HSE06 on the channel's crystal (8 atoms): 8 s on 16 vCPUs (Intel Xeon).", "melt, quench and vibrations of the glass with PET-MAD, 6 runs (125 atoms): 1,385 to 3,505 s each on 4 vCPUs (AMD EPYC, Intel Xeon).", "r²SCAN relaxation of the glass in the DFT code, 6 runs (125 atoms): 205 to 581 s each on 16 vCPUs (AMD EPYC, Intel Xeon).", "levels of the glass in the DFT code, once with HSE06 and twice with dielectric-dependent PBE0, 6 runs (125 atoms): 385 to 1,865 s each on 16 vCPUs (AMD EPYC, Intel Xeon).", "melt and quench of the insulator on the channel with PET-MAD, 10 runs (295 atoms): 1,582 to 6,451 s each on 16 vCPUs (AMD EPYC).", "r²SCAN relaxation of the stack in the DFT code, 10 runs (391 atoms): 190 to 1,084 s each on 16 vCPUs (AMD EPYC, Intel Xeon)."]}